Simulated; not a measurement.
{"formula": "Zr2CS", "space_group": "P6_3/mmc", "property": "orbital make-up of the electronic states", "method": {"name": "r²SCAN, with Löwdin's projections of the states", "program": "our DFT code", "known_error": "In our tests on 61 crystals, our DFT code and VASP agreed within 0.05 eV on a centre and 1 point on a share nine times in ten, but another choice of orbitals often changes a share by 10 to 60% of itself, and typically moves a centre by 0.1 eV, or by 0.3 for an early metal's d and 0.7 for a metal's p."}, "notes": ["Our DFT code projects the states on free atoms' orbitals, made orthogonal by Löwdin's method, and our own script averages over energy, so counts and shares are approximate.", "A shell's centre is the mean energy of the middle 80% of its filled states, over all its element's atoms, and its marks are the means around their 10% and 90% points. Its count includes its share of the bonds, so a formally empty shell has one too.", "Energies are from the Fermi level, and states are counted down to −17 eV. A shell may have gaps between its marks, so its centre is a mean and needn't be a level. Weight in a distant band can pull a mark far out, and the centre too.", "Densities of states are of both spins, and are converged to about 5%, except beside narrow peaks and in dips. Those at the Fermi level are averaged over about 0.1 eV, so beside a steep edge they take in its tail.", "The rest of the states lies in shells that aren't named, such as most elements' outer s, or in no orbital, as between the atoms. Most metals' empty p shells aren't projected on, so their neighbours' counts and shares take in part of that weight."], "structure": {"cell": {"a": 3.429, "c": 12.187}, "sites": [["Zr", "4f", "1/3", "2/3", 0.6003], ["C", "2a", 0, 0, 0], ["S", "2c", "1/3", "2/3", 0.25]], "relaxed_in": "r²SCAN", "starting_structure": "a measured one from the Crystallography Open Database"}, "values": {"filled_shells": {"Zr 4d": {"electrons_per_atom": 2.9, "centre_eV": -3.67, "lower_mark_eV": null, "upper_mark_eV": -0.8}, "C 2p": {"electrons_per_atom": 3.3, "centre_eV": -3.59, "lower_mark_eV": -4.8, "upper_mark_eV": -2.8}, "S 3p": {"electrons_per_atom": 4.6, "centre_eV": -5.21, "lower_mark_eV": -6.7, "upper_mark_eV": -3.3}}, "states_at_the_fermi_level_per_eV_per_atom": 0.18, "mean_states_per_eV_per_atom_in_ranges_from_the_fermi_level": {"−1.5 to 0 eV": 0.26, "−0.3 to 0 eV": 0.14, "0 to 0.3 eV": 0.26, "0 to 1.5 eV": 0.35}, "shares_at_the_fermi_level_percent": {"Zr 4d": 87, "S 3p": 4, "C 2p": 4, "the rest": 4}, "states_at_the_fermi_level_per_eV_per_atom_of_its_element": {"Zr 4d": 0.31, "C 2p": 0.03, "S 3p": 0.031}}, "ground_state": {"method": "r²SCAN", "program": "our DFT code", "energy_above_hull_meV_per_atom": 0, "magnetic_order": "none"}, "notes_on_the_results": {"notes": ["Part of Zr 4d lies far down, among the s bands, which pull its lower mark down to −9.4 eV, so that isn't given as a value.", "Within 1.5 eV of the Fermi level the density of states, per eV and atom and averaged over about 0.1 eV, is highest (0.56) at the upper end of that range. Within 1.5 eV of the Fermi level it is lowest (0.13) at −0.15 eV."]}, "run_times": {"this_property": ["Our DFT code, r²SCAN single point with density of states (8 atoms, 432 k-points, 2,904-point k-mesh for the density of states): 13 s on 4 vCPUs (AMD EPYC)."]}}